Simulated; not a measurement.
{"formula": "HfRuIrIn", "space_group": "F-43m", "property": "relaxed structure and formation energy", "method": {"name": "r²SCAN", "program": "dft", "known_error": "On alloys and other crystals with few anions or none in our tests, it missed measured formation enthalpies by 0.05 eV per atom and volumes by 1.5% on average. Its competing phases and elements may have used one too. Put on one zero, their energies agreed within 0.13 meV per atom in nine of ten, but about one magnetic run in fifty ended in another state."}, "notes": ["A learned potential took the relaxation's first steps, and DFT finished it. No distortion of lower symmetry was looked for, except any that an order of spins or orbitals brings, so the crystal may be unstable against one.", "The values with spin–orbit coupling rest on a further run, with no atom moved. All the others leave it out.", "The hull is built from a list of measured and predicted phases of these elements, in the same method. Most of those were relaxed by a learned potential and then loosely by DFT, which in a few left the potential's cell as it was.", "In our tests the cohesive energies of 22 transition metals missed by 0.4 eV per atom on average, and a compound carries its elements' errors in proportion.", "The states at the Fermi level are averaged over about 0.1 eV.", "Our list of phases has no other structure of this formula, so none was compared."], "structure": {"cell": {"a": 6.433}, "sites": [["Hf", "4a", 0, 0, 0], ["Ru", "4c", 0.25, 0.25, 0.25], ["Ir", "4d", 0.75, 0.75, 0.75], ["In", "4b", 0.5, 0.5, 0.5]], "relaxed_in": "r²SCAN", "before_relaxation": {"source": "a calculated one from the Open Quantum Materials Database", "space_group": "F-43m", "cell": {"a": 6.474}, "sites": [["Hf", "4a", 0, 0, 0], ["Ru", "4c", 0.25, 0.25, 0.25], ["Ir", "4d", 0.75, 0.75, 0.75], ["In", "4b", 0.5, 0.5, 0.5]]}}, "values": {"formation_energy_eV_per_atom": -0.703, "energy_above_hull_meV_per_atom": 0, "cohesive_energy_eV_per_atom": 6.25, "band_gap_eV": 0.0, "states_at_fermi_level_per_eV_per_atom": 0.08, "unenhanced_sommerfeld_coefficient_mJ_per_K2_per_mol_of_atoms": 0.2, "density_g_per_cm3": 14.63, "volume_Å3_per_atom": 16.64, "magnetic_order": "none", "formation_energy_with_spin_orbit_eV_per_atom": -0.702, "band_gap_with_spin_orbit_eV": 0.0, "states_at_fermi_level_with_spin_orbit_per_eV_per_atom": 0.09, "dimensions_of_bonding": 3, "is_polar": false, "nearest_neighbours_Å": {"Hf–Ru": 2.79, "Ir–In": 2.79, "Ru–In": 2.79}, "neighbours": {"Hf": "4 Ru at 2.79 Å, 4 Ir at 2.79 Å and 6 In at 3.22 Å", "Ru": "4 In at 2.79 Å, 4 Hf at 2.79 Å and 6 Ir at 3.22 Å", "Ir": "4 In at 2.79 Å, 4 Hf at 2.79 Å and 6 Ru at 3.22 Å", "In": "4 Ir at 2.79 Å, 4 Ru at 2.79 Å and 6 Hf at 3.22 Å"}, "lowest_mixture_of_other_formulas": [{"formula": "Hf5Ru6In", "space_group": "Immm", "share_of_atoms": 0.375, "formation_energy_eV_per_atom": -0.776, "structure_is_by_analogy": true}, {"formula": "HfIr3", "space_group": "Pm-3m", "share_of_atoms": 0.25, "formation_energy_eV_per_atom": -0.848, "structure_is_from": "the Materials Project"}, {"formula": "RuIn3", "space_group": "P4_2/mnm", "share_of_atoms": 0.25, "formation_energy_eV_per_atom": -0.243, "structure_is_from": "the Materials Project"}, {"formula": "Ir2HfIn", "space_group": "I4/mmm", "share_of_atoms": 0.125, "formation_energy_eV_per_atom": -0.76, "structure_is_from": "OQMD"}], "energy_above_that_mixture_meV_per_atom": -45}, "notes_on_the_results": {"notes": ["The formation energy is relative to hcp Hf, hcp Ru, fcc Ir and tetragonal In.", "The relaxed crystal is itself among the listed phases, one from Alexandria.", "No lower state came from starting with parallel spins.", "It has no gap, as the valence and conduction bands overlap, by at least 0.49 eV.", "With spin–orbit coupling it has no gap, as the valence and conduction bands overlap by at least 0.32 eV. Without it there is none, as they overlap by at least 0.49 eV. The two overlaps come from different k-points, so a change in them needn't all be the coupling's."]}, "run_times": {"relaxation_and_ground_state": ["The learned potential PET-MAD, first guess at the structure, which DFT may not use (4 atoms): 13 s on 4 vCPUs (AMD EPYC).", "r²SCAN single point, 4 runs (4 atoms): from 5 s (8×8×8 k-mesh, light settings) to 10 s (8×8×8 k-mesh, spin-polarised, light settings) on 4 vCPUs (AMD EPYC), summing to 32 s.", "r²SCAN relaxation, 2 runs (4 atoms): 10 s (8×8×8 k-mesh, 4 steps) and 19 s (15×15×15 k-mesh, 3 steps) on 4 vCPUs (AMD EPYC).", "r²SCAN single point with band energies, 3 runs (4 atoms, 9×9×9 k-mesh): from 9 s (bands at 5 k-points) to 14 s (bands at 332 k-points) on 4 vCPUs (AMD EPYC), summing to 35 s.", "r²SCAN single point with density of states (4 atoms, 13×13×13 k-mesh): 14 s on 4 vCPUs (AMD EPYC).", "r²SCAN+SOC single point with density of states (4 atoms, 13×13×13 k-mesh): 12 s on 16 vCPUs (AMD EPYC).", "r²SCAN+SOC single point with band energies (4 atoms, 13×13×13 k-mesh, bands at 7 k-points): 35 s on 4 vCPUs (AMD EPYC).", "Together these used 14 vCPU-minutes."]}}